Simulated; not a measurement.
{"series": "Responses to fields and strains: ZrO2 with 1 Ge on cation sites and 1 X on cation sites, in a cell of 32 formula units, stress-free", "what_changes": "the element X", "about": "These values are gathered from the members' own records, and the series may have further members that aren't given here. A pair of members is compared in the methods that have both. The methods disagree on it if two put it in opposite orders, each by more than any stated margin, and it's otherwise too close to tell if one is within that margin. Signs are counted likewise. A percentage is null where the mean size is within the margin. Agreement between methods doesn't show that they're right.", "quantities": [{"quantity": "the polar phase's mean static permittivity", "methods_and_checks": ["DFT, for one domain at 0 K, from structures that the learned potential PET-MAD proposed. Each functional has its own relaxations. Against measurements, the static permittivity of stress-free cells in r²SCAN+rVV10 had errors of −31 to +145% (8 values) in HfO2 and its alloys and −11 to +27% (6 values) in ZrO2 and its alloys."], "members": [{"member": "Ce", "r²SCAN+rVV10": 25.9, "r²SCAN": 26.9, "PBEsol": 27.3, "LDA": 25.5, "HSE06": 26.0}, {"member": "Ti", "r²SCAN+rVV10": 27.5, "r²SCAN": 28.3, "PBEsol": 28.8, "LDA": 26.5, "HSE06": 27.2}, {"member": "Sn", "r²SCAN+rVV10": 25.6, "r²SCAN": 26.5, "PBEsol": 26.7, "LDA": 24.9, "HSE06": 25.6}], "agreement": {"margin": 0.3, "all methods": {"on_each_member's_sign": {"agree": 3, "disagree": 0}, "on_each_pair's_order": {"agree": 2, "disagree": 0, "too_close_to_tell": 1}}, "r²SCAN against r²SCAN+rVV10": {"on_each_member's_sign": {"agree": 3, "disagree": 0}, "on_each_pair's_order": {"agree": 2, "disagree": 0, "too_close_to_tell": 1}, "mean_difference": 0.9, "mean_absolute_difference_as_percent_of_the_mean_size": 3.4, "mean_absolute_difference_in_changes_between_members_as_percent_of_their_mean_size": 10.5}, "PBEsol against r²SCAN+rVV10": {"on_each_member's_sign": {"agree": 3, "disagree": 0}, "on_each_pair's_order": {"agree": 2, "disagree": 0, "too_close_to_tell": 1}, "mean_difference": 1.27, "mean_absolute_difference_as_percent_of_the_mean_size": 4.8, "mean_absolute_difference_in_changes_between_members_as_percent_of_their_mean_size": 15.8}, "LDA against r²SCAN+rVV10": {"on_each_member's_sign": {"agree": 3, "disagree": 0}, "on_each_pair's_order": {"agree": 2, "disagree": 0, "too_close_to_tell": 1}, "mean_difference": -0.7, "mean_absolute_difference_as_percent_of_the_mean_size": 2.7, "mean_absolute_difference_in_changes_between_members_as_percent_of_their_mean_size": 31.6}, "HSE06 against r²SCAN+rVV10": {"on_each_member's_sign": {"agree": 3, "disagree": 0}, "on_each_pair's_order": {"agree": 2, "disagree": 0, "too_close_to_tell": 1}, "mean_difference": -0.0667, "mean_absolute_difference_as_percent_of_the_mean_size": 0.5, "mean_absolute_difference_in_changes_between_members_as_percent_of_their_mean_size": 21.1}}}, {"quantity": "the polar phase's e33, in C/m²", "methods_and_checks": ["DFT, for one domain at 0 K, from structures that the learned potential PET-MAD proposed. Each functional has its own relaxations. Signs are for an axis along the polarisation, as counted from the fluorite structure. This quantity wasn't checked against measurements in HfO2 or ZrO2."], "members": [{"member": "Ce", "r²SCAN+rVV10": -1.79, "r²SCAN": -1.59, "PBEsol": -1.67, "LDA": -1.9, "HSE06": -1.51}, {"member": "Ti", "r²SCAN+rVV10": -2.04, "r²SCAN": -1.79, "PBEsol": -1.93, "LDA": -2.02, "HSE06": -1.69}, {"member": "Sn", "r²SCAN+rVV10": -2.01, "r²SCAN": -1.83, "PBEsol": -1.85, "LDA": -1.98, "HSE06": -1.74}], "agreement": {"margin": 0.015, "all methods": {"on_each_member's_sign": {"agree": 3, "disagree": 0}, "on_each_pair's_order": {"agree": 2, "disagree": 1}}, "r²SCAN against r²SCAN+rVV10": {"on_each_member's_sign": {"agree": 3, "disagree": 0}, "on_each_pair's_order": {"agree": 2, "disagree": 1}, "mean_difference": 0.21, "mean_absolute_difference_as_percent_of_the_mean_size": 10.8, "mean_absolute_difference_in_changes_between_members_as_percent_of_their_mean_size": 28.0}, "PBEsol against r²SCAN+rVV10": {"on_each_member's_sign": {"agree": 3, "disagree": 0}, "on_each_pair's_order": {"agree": 3, "disagree": 0}, "mean_difference": 0.13, "mean_absolute_difference_as_percent_of_the_mean_size": 6.7, "mean_absolute_difference_in_changes_between_members_as_percent_of_their_mean_size": 20.0}, "LDA against r²SCAN+rVV10": {"on_each_member's_sign": {"agree": 3, "disagree": 0}, "on_each_pair's_order": {"agree": 3, "disagree": 0}, "mean_difference": -0.02, "mean_absolute_difference_as_percent_of_the_mean_size": 2.7, "mean_absolute_difference_in_changes_between_members_as_percent_of_their_mean_size": 56.0}, "HSE06 against r²SCAN+rVV10": {"on_each_member's_sign": {"agree": 3, "disagree": 0}, "on_each_pair's_order": {"agree": 2, "disagree": 1}, "mean_difference": 0.3, "mean_absolute_difference_as_percent_of_the_mean_size": 15.4, "mean_absolute_difference_in_changes_between_members_as_percent_of_their_mean_size": 32.0}}}, {"quantity": "the polar phase's d33 with its plane clamped, in pm/V", "methods_and_checks": ["DFT, for one domain at 0 K, from structures that the learned potential PET-MAD proposed. Each functional has its own relaxations. Signs are for an axis along the polarisation, as counted from the fluorite structure. This quantity wasn't checked against measurements in HfO2 or ZrO2."], "members": [{"member": "Ce", "r²SCAN+rVV10": -4.79, "r²SCAN": -4.23, "PBEsol": -4.61, "LDA": -5.11, "HSE06": -3.85}, {"member": "Ti", "r²SCAN+rVV10": -5.62, "r²SCAN": -4.79, "PBEsol": -5.49, "LDA": -5.47, "HSE06": -4.35}, {"member": "Sn", "r²SCAN+rVV10": -5.46, "r²SCAN": -4.94, "PBEsol": -5.16, "LDA": -5.35, "HSE06": -4.53}], "agreement": {"margin": 0.05, "all methods": {"on_each_member's_sign": {"agree": 3, "disagree": 0}, "on_each_pair's_order": {"agree": 2, "disagree": 1}}, "r²SCAN against r²SCAN+rVV10": {"on_each_member's_sign": {"agree": 3, "disagree": 0}, "on_each_pair's_order": {"agree": 2, "disagree": 1}, "mean_difference": 0.637, "mean_absolute_difference_as_percent_of_the_mean_size": 12.0, "mean_absolute_difference_in_changes_between_members_as_percent_of_their_mean_size": 37.3}, "PBEsol against r²SCAN+rVV10": {"on_each_member's_sign": {"agree": 3, "disagree": 0}, "on_each_pair's_order": {"agree": 3, "disagree": 0}, "mean_difference": 0.203, "mean_absolute_difference_as_percent_of_the_mean_size": 3.8, "mean_absolute_difference_in_changes_between_members_as_percent_of_their_mean_size": 20.5}, "LDA against r²SCAN+rVV10": {"on_each_member's_sign": {"agree": 3, "disagree": 0}, "on_each_pair's_order": {"agree": 3, "disagree": 0}, "mean_difference": -0.02, "mean_absolute_difference_as_percent_of_the_mean_size": 3.7, "mean_absolute_difference_in_changes_between_members_as_percent_of_their_mean_size": 56.6}, "HSE06 against r²SCAN+rVV10": {"on_each_member's_sign": {"agree": 3, "disagree": 0}, "on_each_pair's_order": {"agree": 2, "disagree": 1}, "mean_difference": 1.05, "mean_absolute_difference_as_percent_of_the_mean_size": 19.8, "mean_absolute_difference_in_changes_between_members_as_percent_of_their_mean_size": 41.0}}}, {"quantity": "the tetragonal phase's mean static permittivity", "methods_and_checks": ["DFT, for one domain at 0 K, from structures that the learned potential PET-MAD proposed. Each functional has its own relaxations. Against measurements, the static permittivity of stress-free cells in r²SCAN+rVV10 had errors of −31 to +145% (8 values) in HfO2 and its alloys and −11 to +27% (6 values) in ZrO2 and its alloys."], "members": [{"member": "Ce", "r²SCAN+rVV10": 41.4, "r²SCAN": 47.5, "PBEsol": 43.0, "LDA": 33.1, "HSE06": 44.8}, {"member": "Ti", "note": "Its own record lists a doubt. In r²SCAN+rVV10 the tetragonal cell would deform if it were wholly free, so its permittivity is only that of a held cell. The other methods weren't tested for that.", "PBEsol": 48.2, "LDA": 37.3, "HSE06": 48.2}, {"member": "Sn", "r²SCAN+rVV10": 44.1, "r²SCAN": 50.4, "PBEsol": 46.1, "LDA": 36.8, "HSE06": 48.6}]}, {"quantity": "the monoclinic phase's mean static permittivity", "methods_and_checks": ["DFT, for one domain at 0 K, from structures that the learned potential PET-MAD proposed. Each functional has its own relaxations. Against measurements, the static permittivity of stress-free cells in r²SCAN+rVV10 had errors of −31 to +145% (8 values) in HfO2 and its alloys and −11 to +27% (6 values) in ZrO2 and its alloys."], "members": [{"member": "Ce", "r²SCAN+rVV10": 20.1, "r²SCAN": 20.6, "PBEsol": 21.0, "LDA": 19.9, "HSE06": 19.6}, {"member": "Ti", "r²SCAN+rVV10": 20.5, "r²SCAN": 21.0, "PBEsol": 21.3, "LDA": 20.1, "HSE06": 20.2}, {"member": "Sn", "r²SCAN+rVV10": 19.7, "r²SCAN": 20.1, "PBEsol": 20.5, "LDA": 19.4, "HSE06": 19.3}], "agreement": {"margin": 0.2, "all methods": {"on_each_member's_sign": {"agree": 3, "disagree": 0}, "on_each_pair's_order": {"agree": 2, "disagree": 0, "too_close_to_tell": 1}}, "r²SCAN against r²SCAN+rVV10": {"on_each_member's_sign": {"agree": 3, "disagree": 0}, "on_each_pair's_order": {"agree": 3, "disagree": 0}, "mean_difference": 0.467, "mean_absolute_difference_as_percent_of_the_mean_size": 2.3, "mean_absolute_difference_in_changes_between_members_as_percent_of_their_mean_size": 12.5}, "PBEsol against r²SCAN+rVV10": {"on_each_member's_sign": {"agree": 3, "disagree": 0}, "on_each_pair's_order": {"agree": 3, "disagree": 0}, "mean_difference": 0.833, "mean_absolute_difference_as_percent_of_the_mean_size": 4.1, "mean_absolute_difference_in_changes_between_members_as_percent_of_their_mean_size": 12.5}, "LDA against r²SCAN+rVV10": {"on_each_member's_sign": {"agree": 3, "disagree": 0}, "on_each_pair's_order": {"agree": 2, "disagree": 0, "too_close_to_tell": 1}, "mean_difference": -0.3, "mean_absolute_difference_as_percent_of_the_mean_size": 1.5, "mean_absolute_difference_in_changes_between_members_as_percent_of_their_mean_size": 25.0}, "HSE06 against r²SCAN+rVV10": {"on_each_member's_sign": {"agree": 3, "disagree": 0}, "on_each_pair's_order": {"agree": 3, "disagree": 0}, "mean_difference": -0.4, "mean_absolute_difference_as_percent_of_the_mean_size": 2.0, "mean_absolute_difference_in_changes_between_members_as_percent_of_their_mean_size": 25.0}}}]}